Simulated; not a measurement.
{"material": "Al0.75Sc0.25N with Zn on 6.25% of the cation sites and compensating vacancies on 2.08% of the N sites, stress-free", "series": ["Wurtzites with 3 Zn on cation sites and 1 anion vacancy, in a cell of 48 formula units, stress-free: the host changes", "Al0.75Sc0.25N with 3 X on cation sites and 1 anion vacancy, in a cell of 48 formula units, stress-free: the element X changes", "Al0.75Sc0.25N with 3n Zn on cation sites and n anion vacancies, in a cell of 48 formula units, stress-free: the number n changes"], "method": "Plane-wave PAW DFT in our DFT code, with static nuclei, in a neutral periodic cell of 48 formula units, Al33Sc12Zn3N47. Structures were searched with the learned potential PET-MAD, which also proposed the steps, and relaxed on r²SCAN+rVV10's forces at the k-point (¼, ¼, ¼). Values in r²SCAN, PBEsol and LDA are each relaxed again in that functional, on its own lattice, and HSE06's are single points on the r²SCAN+rVV10 structures. Energies, gaps and charges are taken on four k-points that include Γ, after a search for lower electronic states, which also tries spin in the main method, and in the others if the gap is narrow. A gap is between the last filled and the first empty level there, a defect's included. The smooth cutoff is centred at 570 eV, or 510 eV in HSE06. The cell's size and c/a are free, and it keeps its hexagonal or cubic shape. The cations are in one fixed quasi-random arrangement. Coordinations are Hoppe's effective ones, with their weighted bond lengths. PET-MAD tried each compensating vacancy or guest anion on each site in turn, separately in each stress-free phase. The layered structure is the wurtzite's own cell, relaxed with each column's mean buckling held at zero, so it needn't be a minimum. Rock salt and zinc blende have a quasi-random arrangement of their own. Two cells' levels are lined up by the mean electrostatic potential at their N atoms. There is no vibrational, surface or interface energy.", "known_errors": ["The checks against measurements give mean differences, for r²SCAN+rVV10 unless another method is named. Our marks were set beforehand. A value's is in brackets, and changes between compositions or stresses have to be within 50% of their size, with 80% going the right way.", "The lattice constant a, against AlScN and GaScN films: 0.8% off on 13 values (mark 1%); the changes are 31% off; 9 of 9 go the right way. This met our marks.", "The ratio c/a, against AlScN, AlBN, GaScN and ZnMgO films: 0.9% off on 20 values (mark 1.5%); the changes are 33% off; 12 of 12 go the right way. This met our marks.", "The HSE06 gap, against AlScN, AlBN, AlYN and ZnMgO films: 12% off on 13 values (mark 10%); the changes are 39% off; 7 of 8 go the right way. This missed our marks.", "The dopant's share past which rock salt is lower than wurtzite, against where it first appears in films: 33% off on 4 values (mark 25%). This missed our marks. It's 49% against 35 to 40% in AlScN, 37% against 58% in ZnMgO, and 19% against 30% in AlCrN.", "Other dopants weren't checked, nor the effects of vacancies or strain.", "VASP's r²SCAN+rVV10 differs by 1% on 7 energies (of 339 meV per formula unit on average).", "In undoped crystals, on 33 energies (of 350 meV per formula unit on average), the differences from the RPA are 3% for r²SCAN+rVV10, 5% for r²SCAN, 9% for PBEsol, 6% for LDA and 4% for HSE06.", "A doped cell's stress-free phases are searched twice, the second time harder. So a lower form may remain.", "Another quasi-random arrangement of the dopants changed 36 energies between phases by 5% on average, and 27 meV per formula unit at most."], "energy_over_the_wurtzite_phase_meV_per_formula_unit": {"layered hexagonal (held flat)": {"r²SCAN+rVV10": 108.4, "r²SCAN": 119.9, "PBEsol": 73.0, "LDA": 64.2, "HSE06": 109.1, "methods_agree_on_the_sign": "yes"}, "rock salt": {"r²SCAN+rVV10": 148.6, "r²SCAN": 194.1, "PBEsol": 73.5, "LDA": 51.9, "HSE06": 159.3, "methods_agree_on_the_sign": "yes"}, "zinc blende": {"r²SCAN+rVV10": 97.0, "r²SCAN": 97.9, "PBEsol": 88.7, "LDA": 90.2, "HSE06": 106.9, "methods_agree_on_the_sign": "yes"}}, "lowest_of_these": {"r²SCAN+rVV10": "wurtzite", "r²SCAN": "wurtzite", "PBEsol": "wurtzite", "LDA": "wurtzite", "HSE06": "wurtzite"}, "changes": {"from": "AlN with Sc on 25% of the cation sites, stress-free", "the layered hexagonal (held flat) phase's energy over the wurtzite phase's, in meV per formula unit": {"r²SCAN+rVV10": -3.2, "r²SCAN": -2.4, "PBEsol": -1.8, "LDA": -2.2, "HSE06": -0.6, "methods_agree_on_the_sign": "too close to tell"}, "the rock salt phase's energy over the wurtzite phase's, in meV per formula unit": {"r²SCAN+rVV10": -9.1, "r²SCAN": -8.3, "PBEsol": -1.0, "LDA": -1.5, "HSE06": -1.0, "methods_agree_on_the_sign": "too close to tell"}, "the zinc blende phase's energy over the wurtzite phase's, in meV per formula unit": {"r²SCAN+rVV10": -2.8, "r²SCAN": -1.0, "PBEsol": -4.7, "LDA": -6.3, "HSE06": 3.2, "methods_agree_on_the_sign": "no"}, "the wurtzite phase's gap, in eV": {"r²SCAN+rVV10": -1.9, "r²SCAN": -1.86, "PBEsol": -1.69, "LDA": -1.64, "HSE06": -2.06, "methods_agree_on_the_sign": "yes"}, "the wurtzite phase's last filled and first empty levels, in eV": {"HSE06": [0.32, -1.74]}}, "phases": {"wurtzite": {"search": "PET-MAD relaxed 91 starts, of which 91 kept this phase, and r²SCAN+rVV10 refined 8.", "r²SCAN+rVV10": {"a_A": 3.235, "c_A": 5.033, "c_over_a": 1.556, "mean_u": 0.39, "least_and_most_buckling_of_a_column_A": [0.22, 0.69], "volume_per_cation_site_A3": 22.81, "by_element": {"Al": {"coordination": 3.9, "bond_A": 1.897, "bader_charge_e": 2.49}, "Sc": {"coordination": 4.0, "bond_A": 2.075, "bader_charge_e": 1.89}, "Zn": {"coordination": 3.3, "bond_A": 1.987, "bader_charge_e": 1.03}, "N": {"coordination": 3.8, "bond_A": 1.931, "bader_charge_e": -2.29}}}, "r²SCAN": {"a_A": 3.239, "c_A": 5.046}, "PBEsol": {"a_A": 3.24, "c_A": 5.028}, "LDA": {"a_A": 3.215, "c_A": 4.98}, "gap_eV": {"r²SCAN+rVV10": 2.03, "r²SCAN": 2.11, "PBEsol": 1.74, "LDA": 1.76, "HSE06": 2.75}, "lowest_sites_found": [{"what": "anion vacancy", "bonded_sites": ["Al", "Al", "Zn", "Zn"], "nearest_dopant_A": 1.9}]}, "layered hexagonal (held flat)": {"r²SCAN+rVV10": {"a_A": 3.419, "c_A": 4.241, "c_over_a": 1.241, "mean_u": 0.5, "least_and_most_buckling_of_a_column_A": [0.0, 0.0], "volume_per_cation_site_A3": 21.47, "by_element": {"Al": {"coordination": 4.5, "bond_A": 1.965, "bader_charge_e": 2.51}, "Sc": {"coordination": 4.8, "bond_A": 2.101, "bader_charge_e": 1.88}, "Zn": {"coordination": 4.1, "bond_A": 2.054, "bader_charge_e": 1.07}, "N": {"coordination": 4.6, "bond_A": 1.998, "bader_charge_e": -2.31}}}, "r²SCAN": {"a_A": 3.424, "c_A": 4.249}, "PBEsol": {"a_A": 3.424, "c_A": 4.235}, "LDA": {"a_A": 3.397, "c_A": 4.195}, "gap_eV": {"r²SCAN+rVV10": 1.09, "r²SCAN": 1.19, "PBEsol": 0.84, "LDA": 0.84, "HSE06": 1.71}, "last_filled_and_first_empty_levels'_shifts_from_the_wurtzite_phase_eV": {"HSE06": [0.95, -0.09]}}, "rock salt": {"search": "PET-MAD relaxed 91 starts, of which 91 kept this phase, and r²SCAN+rVV10 refined 13.", "r²SCAN+rVV10": {"a_A": 4.188, "volume_per_cation_site_A3": 18.37, "by_element": {"Al": {"coordination": 5.7, "bond_A": 2.052, "bader_charge_e": 2.52}, "Sc": {"coordination": 5.8, "bond_A": 2.155, "bader_charge_e": 1.89}, "Zn": {"coordination": 5.2, "bond_A": 2.123, "bader_charge_e": 1.09}, "N": {"coordination": 5.7, "bond_A": 2.077, "bader_charge_e": -2.32}}}, "r²SCAN": {"a_A": 4.195}, "PBEsol": {"a_A": 4.189}, "LDA": {"a_A": 4.153}, "gap_eV": {"r²SCAN+rVV10": 1.06, "r²SCAN": 1.13, "PBEsol": 0.74, "LDA": 0.75, "HSE06": 1.72}, "last_filled_and_first_empty_levels'_shifts_from_the_wurtzite_phase_eV": {"HSE06": [0.97, -0.05]}, "lowest_sites_found": [{"what": "anion vacancy", "bonded_sites": ["Al", "Al", "Al", "Sc", "Zn", "Zn"], "nearest_dopant_A": 2.1}]}, "zinc blende": {"search": "PET-MAD relaxed 91 starts, of which 91 kept this phase, and r²SCAN+rVV10 refined 2.", "r²SCAN+rVV10": {"a_A": 4.498, "volume_per_cation_site_A3": 22.76, "by_element": {"Al": {"coordination": 4.0, "bond_A": 1.906, "bader_charge_e": 2.48}, "Sc": {"coordination": 3.8, "bond_A": 2.057, "bader_charge_e": 1.85}, "Zn": {"coordination": 3.3, "bond_A": 1.974, "bader_charge_e": 0.92}, "N": {"coordination": 3.9, "bond_A": 1.935, "bader_charge_e": -2.28}}}, "r²SCAN": {"a_A": 4.505}, "PBEsol": {"a_A": 4.502}, "LDA": {"a_A": 4.464}, "gap_eV": {"r²SCAN+rVV10": 0.89, "r²SCAN": 0.95, "PBEsol": 0.74, "LDA": 0.73, "HSE06": 1.54}, "last_filled_and_first_empty_levels'_shifts_from_the_wurtzite_phase_eV": {"HSE06": [0.0, -1.21]}, "lowest_sites_found": [{"what": "anion vacancy", "bonded_sites": ["Sc", "Sc", "Zn", "Zn"], "nearest_dopant_A": 1.9}]}}, "r²SCAN+rVV10_structure_of_the_wurtzite_phase": {"cell_A": [[9.706, 0.0, 0.0], [0.0, 11.207, 0.0], [0.0, 0.0, 10.067]], "fractional_positions": {"Al": "0.0018 0.9999 0.0010; 0.1633 0.2514 0.0038; 0.0032 0.1622 0.2545; 0.1628 0.4087 0.2501; 0.9938 0.0004 0.5025; 0.1541 0.2538 0.5021; 0.9958 0.1670 0.7502; 0.1586 0.4157 0.7505; 0.0310 0.5142 0.0064; 0.1569 0.9192 0.2578; 0.9983 0.5014 0.5059; 0.1556 0.7528 0.5075; 0.9909 0.6653 0.7451; 0.1603 0.9209 0.7455; 0.3309 0.1730 0.2636; 0.5030 0.4085 0.2585; 0.5097 0.2487 0.5008; 0.3330 0.4951 0.0082; 0.4981 0.7527 0.9974; 0.5069 0.9208 0.2578; 0.5096 0.7524 0.5042; 0.5013 0.9144 0.7442; 0.8382 0.2112 0.0145; 0.6663 0.1601 0.2599; 0.6742 0.9968 0.5051; 0.8344 0.2452 0.5044; 0.6758 0.1613 0.7461; 0.8363 0.7513 0.9995; 0.8367 0.9198 0.2533; 0.6726 0.5054 0.5044; 0.8352 0.7509 0.5030; 0.6744 0.6759 0.7519; 0.8409 0.9157 0.7478", "Sc": "0.1580 0.7552 0.9880; 0.3287 0.0021 0.0096; 0.5038 0.2518 0.0032; 0.3322 0.9960 0.4824; 0.3288 0.1663 0.7361; 0.5071 0.4175 0.7420; 0.3296 0.6733 0.2440; 0.3280 0.4962 0.4862; 0.3337 0.6669 0.7397; 0.6697 0.9879 0.9913; 0.8360 0.4131 0.2536; 0.6711 0.6718 0.2421", "Zn": "0.9996 0.6718 0.2556; 0.8350 0.4144 0.7134; 0.6350 0.5235 0.0054", "N": "0.9999 0.0038 0.1916; 0.1643 0.2456 0.1945; 0.9973 0.1637 0.4419; 0.1444 0.4104 0.4353; 0.9987 0.0048 0.6907; 0.1461 0.2566 0.6897; 0.0022 0.1674 0.9431; 0.1665 0.4150 0.9433; 0.0103 0.4944 0.1819; 0.1633 0.7670 0.1891; 0.9975 0.6641 0.4571; 0.1453 0.9114 0.4442; 0.0081 0.5051 0.6941; 0.1497 0.7574 0.7013; 0.9818 0.6550 0.9342; 0.1568 0.9299 0.9325; 0.3318 0.0047 0.2283; 0.5017 0.2438 0.2124; 0.3298 0.1853 0.4551; 0.5181 0.4121 0.4491; 0.3319 0.9857 0.6908; 0.5175 0.2390 0.6888; 0.3224 0.1747 0.9447; 0.4889 0.4214 0.9447; 0.3329 0.4828 0.2040; 0.4993 0.7683 0.1844; 0.3320 0.6836 0.4600; 0.5200 0.9117 0.4441; 0.3193 0.4896 0.6886; 0.5153 0.7552 0.6906; 0.3399 0.6577 0.9569; 0.4912 0.9084 0.9316; 0.6688 0.0015 0.1998; 0.8337 0.2339 0.1932; 0.6718 0.1616 0.4473; 0.8339 0.4141 0.4613; 0.6717 0.9962 0.6983; 0.8347 0.2388 0.6911; 0.6816 0.1671 0.9349; 0.6579 0.4904 0.1949; 0.8392 0.7658 0.1842; 0.6708 0.6678 0.4488; 0.8348 0.9163 0.4444; 0.6737 0.5186 0.6917; 0.8353 0.7550 0.6920; 0.6678 0.6849 0.9423; 0.8529 0.9108 0.9358"}}, "run_times": ["one phase's search with PET-MAD, and its r²SCAN+rVV10 relaxations in our DFT code, 6 runs (95 atoms): 261 to 878 s each on 8 vCPUs (AMD EPYC, Intel Xeon).", "one route's r²SCAN+rVV10 relaxations and elastic bands in our DFT code, with starts and steps from PET-MAD (95 atoms): 780 s on 8 vCPUs (Intel Xeon).", "r²SCAN+rVV10 single points in our DFT code, with a search for lower electronic states and Bader charges (95 atoms): 1,133 s on 8 vCPUs (Intel Xeon).", "the phases, bands and saddle relaxed again in r²SCAN, in our DFT code, with steps from PET-MAD (95 atoms): 959 s on 8 vCPUs (Intel Xeon).", "r²SCAN single points in our DFT code, with a search for lower electronic states (95 atoms): 636 s on 8 vCPUs (Intel Xeon).", "the phases, bands and saddle relaxed again in PBEsol, in our DFT code, with steps from PET-MAD (95 atoms): 458 s on 8 vCPUs (AMD EPYC).", "PBEsol single points in our DFT code, with a search for lower electronic states (95 atoms): 156 s on 8 vCPUs (Intel Xeon).", "the phases, bands and saddle relaxed again in LDA, in our DFT code, with steps from PET-MAD (95 atoms): 956 s on 8 vCPUs (Intel Xeon).", "LDA single points in our DFT code, with a search for lower electronic states (95 atoms): 244 s on 8 vCPUs (Intel Xeon).", "HSE06 single points in our DFT code, with a search for lower electronic states (95 atoms): 94 s on one H100."]}